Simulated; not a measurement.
{"formula": "Rb2CdCrCl6", "space_group": "I4/mmm", "property": "effective masses", "method": {"name": "r²SCAN+U+rVV10 without spin–orbit coupling or phonons, as the bare bands' conductivity masses, averaged over each edge's carriers at 300 K", "program": "The DFT code and BoltzTraP2 26.3.1", "known_error": "We have no test on magnets, whose masses depend strongly on the functional and the U."}, "notes": ["A carrier's mass is the harmonic mean over directions.", "The distance to the next band is the least at one k-point, among the states within 0.1 eV of the edge.", "A density-of-states mass is that of one band with both spins which would hold as many carriers.", "The moments are held in their order, which a real crystal may have lost at 300 K. Another order, even of nearly the same energy, can halve or double a heavy mass.", "These masses can depend strongly on the U, and with the same U two codes differed by a quarter in one of our tests. Real carriers in such a crystal may hop as small polarons, which are left out.", "Coordinates of k are in the reciprocal axes of the conventional cell.", "The remaining notes are on the crystal's structure and ground state.", "In our tests on five chlorides and bromides, the gap in r²SCAN with a U was up to 1.5 eV too narrow.", "r²SCAN+U+rVV10 can choose the wrong magnetic order, or give one to a crystal that really has none.", "With a U, an order of the d orbitals can distort a crystal far more than it really does."], "caution": "Some of these results are doubtful; see the notes after them.", "structure": {"cell": {"a": 7.13, "c": 10.392}, "sites": [["Rb", "4d", 0, 0.5, 0.25], ["Cd", "2a", 0, 0, 0], ["Cr", "2b", 0, 0, 0.5], ["Cl", "4e", 0, 0, 0.2418], ["Cl", "8h", 0.2622, 0.2622, 0]], "relaxed_in": "r²SCAN+U+rVV10 (U = 1 eV on Cr)", "starting_structure": "a calculated one from the Alexandria database"}, "values": {"electron_mass_mₑ": 0.62, "electron_masses_by_direction_mₑ": {"in the ab plane": 0.81, "along c": 0.42}, "electron_density_of_states_mass_mₑ": 0.62, "effective_density_of_conduction_states_at_300_K_per_cm3": 1.2e+19, "conduction_bottom_at": "zone-boundary point k = (0.5, 0.5, 0.5)", "distance_to_the_next_conduction_band_of_its_spin_eV": 3.1, "distance_to_the_conduction_bottom_of_the_other_spin_eV": 1.31, "hole_mass_mₑ": 1.2, "hole_masses_by_direction_mₑ": {"in the ab plane": 1.6, "along c": 0.82}, "hole_density_of_states_mass_mₑ": 0.83, "effective_density_of_valence_states_at_300_K_per_cm3": 1.9e+19, "valence_top_at": "Γ", "distance_to_the_next_valence_band_of_its_spin_eV": 1.41, "distance_to_the_valence_top_of_the_other_spin_eV": 2.48}, "ground_state": {"method": "r²SCAN+U+rVV10", "program": "dft", "energy_above_hull_meV_per_atom": 18, "magnetic_order": "ferromagnetic"}, "notes_on_the_results": {"notes": ["The gap of these bands, 0.58 eV, is well under HSE06's, 1.95, but HSE06 can overstate the gaps of such compounds, so either may be the nearer.", "The real crystal may be a metal, without these band edges.", "The remaining notes are on the crystal's structure and ground state.", "The crystal's relaxation began in space group Fm-3m with 10 atoms in the primitive cell, and didn't keep that symmetry.", "The gap depends on the magnetic order: on the k-points of the final runs in r²SCAN+U+rVV10, an order with opposed spins at +7.7 meV per Cr has a gap about 0.4 eV wider than the given order's."]}, "run_times": {"this_property": ["r²SCAN+U+rVV10 single point with band energies, 5 runs (10 atoms, 256 k-points, spin-polarised): from 19 s (bands at 27 k-points) to 41 s (bands at 320 k-points) on 16 vCPUs (Intel Xeon), summing to 2.4 min.", "BoltzTraP2, band interpolation and Boltzmann transport (10 atoms, 2 bands, 294 irreducible k-points): 4 s on 4 vCPUs (AMD EPYC).", "Together these used 39 vCPU-minutes."]}}